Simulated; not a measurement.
{"formula": "RbMnThS4", "space_group": "P-1", "property": "relaxed structure and formation energy", "method": {"name": "r²SCAN+rVV10", "program": "our DFT code"}, "notes": ["A learned potential took the relaxation's first steps, and DFT finished it. No distortion of lower symmetry was looked for, except any that an order of spins or orbitals brings, so the crystal may be unstable against one.", "The values with spin–orbit coupling rest on a further run, with no atom moved and the spins started along c. All the others leave it out. In our tests on ThN and ThTe, the coupling raised the formation energy by 0.01 eV per atom in our DFT code, but by 0.06 and 0.03 in VASP.", "The hull is built from a list of measured and predicted phases of these elements, in the same method. Most of those were relaxed by a learned potential and then loosely by DFT, which in a few left the potential's cell as it was.", "In our tests the cohesive energies of 22 transition metals missed by 0.4 eV per atom on average, and a compound carries its elements' errors in proportion.", "In our tests the cohesive energies of Th to Cm missed by up to 1 eV per atom.", "A label such as S1 counts that element's sites, in the structure's order.", "Our list of phases has no other structure of this formula, so none was compared.", "Thorium has no stable isotope, so this crystal is radioactive.", "Its gap is called direct or indirect in the zone of the magnetic cell, which is twice as large as the crystal's primitive cell and folds its bands.", "Without a U, the gap in r²SCAN+rVV10 of a compound with moments on an open d shell can be several times too narrow.", "r²SCAN+rVV10 can choose the wrong magnetic order, or give one to a crystal that really has none."], "values": {"formation_energy_eV_per_atom": -1.605, "energy_above_hull_meV_per_atom": 90, "cohesive_energy_eV_per_atom": 4.88, "band_gap_eV": 0.44, "gap_is_direct": false, "least_direct_gap_eV": 0.48, "density_g_per_cm3": 4.58, "volume_Å3_per_atom": 25.9, "magnetic_order": "antiferromagnetic", "kind_of_order_is_decided_in_this_method": true, "net_moment_μB_per_formula_unit": 0.0, "formation_energy_with_spin_orbit_eV_per_atom": -1.603, "band_gap_with_spin_orbit_eV": 0.44, "dimensions_of_bonding": 3, "is_polar": false, "nearest_neighbours_Å": {"Mn–S": 2.23, "Th–S": 2.75, "Rb–S": 3.33}, "neighbours": {"Rb": "8 S at 3.33 to 3.65 Å", "Mn": "4 S at 2.23 to 2.34 Å and 1 Th at 3.41 Å [MnS₄, with angles of 93 to 124°]", "Th": "8 S (7 at 2.75 to 3.00 and 1 at 3.68 Å) and 3 Mn (1 at 3.41, 1 at 3.68 and 1 at 3.71 Å) [1 more S at 4.34 Å]", "S1 and S4": "1 Mn at 2.23 to 2.24 Å, 2 Th at 2.86 to 2.95 Å and 2 Rb at 3.47 to 3.65 Å", "S2": "1 Mn at 2.26 Å, 1 Th at 2.75 Å and 3 Rb (1 at 3.34, 1 at 3.35 and 1 at 3.41 Å)", "S3": "1 Mn at 2.34 Å, 3 Th (1 at 2.80, 1 at 3.00 and 1 at 3.68 Å) and 1 Rb at 3.33 Å"}, "shortest_distances_of_other_pairs_Å": {"Rb–Mn": 3.89}, "lowest_mixture_of_other_formulas": [{"formula": "Rb2Mn3S4", "space_group": "Ibam", "share_of_atoms": 0.429, "formation_energy_eV_per_atom": -1.315, "structure_is_from": "the Materials Project"}, {"formula": "Th2S5", "space_group": "Pbcn", "share_of_atoms": 0.426, "formation_energy_eV_per_atom": -2.041, "structure_is_from": "the Materials Project"}, {"formula": "Rb2ThS3", "space_group": "C2/m", "share_of_atoms": 0.127, "formation_energy_eV_per_atom": -1.954, "structure_is_from": "Alexandria"}, {"formula": "Rb2S5", "space_group": "P2_12_12_1", "share_of_atoms": 0.018, "formation_energy_eV_per_atom": -0.74, "structure_is_from": "the Materials Project"}], "energy_above_that_mixture_meV_per_atom": 90}, "structure": {"cell": {"a": 6.268, "b": 6.733, "c": 9.082, "alpha": 71.65, "beta": 89.48, "gamma": 85.54}, "sites": [["Rb", "2i", 0.2491, 0.2397, 0.057], ["Mn", "2i", 0.2373, 0.7201, 0.6819], ["Th", "2i", 0.2776, 0.2488, 0.5583], ["S", "2i", 0.0067, 0.5119, 0.2984], ["S", "2i", 0.2445, 0.9292, 0.8329], ["S", "2i", 0.265, 0.9279, 0.4236], ["S", "2i", 0.4905, 0.5232, 0.2867]], "relaxed_in": "r²SCAN+rVV10", "before_relaxation": {"source": "a calculated one from the Alexandria database", "space_group": "P2_1/m", "cell": {"a": 6.743, "b": 6.286, "c": 9.285, "beta": 107.85}, "sites": [["Rb", "2e", 0.2279, 0.25, 0.44], ["Mn", "2e", 0.7179, 0.25, 0.8249], ["Th", "2e", 0.2534, 0.25, 0.9442], ["S", "2e", 0.9216, 0.25, 0.071], ["S", "2e", 0.9288, 0.25, 0.6774], ["S", "4f", 0.4844, 0.5112, 0.7991]]}}, "notes_on_the_results": {"notes": ["The crystal's relaxation began in space group P2_1/m with 14 atoms in the primitive cell, and didn't keep that symmetry.", "Through its 4 S, Mn shares edges with 4 Th. Through its 8 S, Th shares edges with 4 Mn and 4 Th, and corners with 2 Th. That count leaves out Rb.", "The formation energy is relative to bcc Rb, antiferromagnetic δ-Mn (lower in r²SCAN+rVV10 than its usual form), fcc Th and orthorhombic S₈."], "on_the_method": {"known_error": "On compounds with a large volume per atom in our tests, it missed measured formation enthalpies by 0.06 eV per atom and volumes by 1.7% on average. Its competing phases and elements may have used any of our builds. Put on one zero, their energies agreed within 0.13 meV per atom in nine of ten, but about one magnetic run in fifty ended in another state."}}, "run_times": {"relaxation_and_ground_state": ["The learned potential PET-OMat, first guess at the structure, which DFT may not use (14 atoms): 11 s on 4 vCPUs (AMD EPYC).", "Our DFT code, r²SCAN+rVV10 single point (14 atoms, 24 k-points, spin-polarised): 11 s on 4 vCPUs (AMD EPYC).", "Our DFT code, r²SCAN+rVV10 single point, 20 runs (spin-polarised): from 6 s (14 atoms, 150 k-points, light settings) to 3.7 min (28 atoms, 144 k-points) on 16 vCPUs, summing to 9.2 min.", "Our DFT code, r²SCAN+rVV10 relaxation, 3 runs (spin-polarised): from 41 s (14 atoms, 96 k-points, 6 steps) to 88 s (28 atoms, 36 k-points, 10 steps) on 16 vCPUs, summing to 3.2 min.", "Our DFT code, r²SCAN+rVV10 single point with band energies, 4 runs (28 atoms, spin-polarised): from 18 s (3×3×3 k-mesh, bands at 17 k-points) to 1.9 min (144 k-points, bands at 141 k-points) on 16 vCPUs (AMD EPYC), summing to 4.1 min.", "Our DFT code, r²SCAN+rVV10+SOC single point with band energies (28 atoms, 3×3×3 k-mesh, bands at 17 k-points): 55 s on 16 vCPUs (AMD EPYC).", "Together these used 4.7 vCPU-hours."]}}